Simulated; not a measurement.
{"formula": "Tm3B5O12", "space_group": "Pmna", "property": "point defect", "of": {"defect": "F on O's site", "site": ["O", "4h", 0, 0.2417, 0.9301]}, "method": {"name": "HSE06 supercell at one k-point, with the atoms held where r²SCAN left them after a search in PBEsol, and corrected for its size", "program": "VASP 6.6.1, with our DFT code for the band gap and the permittivities, and pydefect 0.10.1 for the correction", "known_error": "Twenty donors' levels were 0.13 eV from measured ones on average, but the eight deeper than 0.1 eV were 0.3 off and the worst 1.2."}, "notes": ["Only the nearest neighbours are listed, so longer bonds may be left out.", "The remaining notes are on the crystal's structure and ground state.", "The measured crystal that matches it was made under high pressure, and may be only metastable at normal pressure.", "Tm is calculated as trivalent, with its 4f electrons held in the core, so their moment and levels are left out. Its PAW file is pslibrary's, regenerated with an added f projector that was set by agreement with VASP.", "The gap in r²SCAN is usually too narrow, but the 4f levels that are left out, above all Pr's and Tb's, can really lie inside a wide gap, and make the real one narrower still."], "caution": "Some of these results are doubtful; see the notes after them.", "structure": {"cell": {"a": 12.738, "b": 4.569, "c": 12.42}, "sites": [["Tm", "4e", 0.1323, 0, 0], ["Tm", "8i", 0.1354, -0.0019, 0.3065], ["B", "4f", 0.3384, 0.5, 0], ["B", "4h", 0, 0.4567, 0.6263], ["B", "4h", 0, 0.4626, 0.8506], ["B", "8i", 0.2019, 0.4678, 0.1509], ["O", "4g", 0.25, 0.3402, 0.25], ["O", "4h", 0, 0.2417, 0.9301], ["O", "4h", 0, 0.2399, 0.3602], ["O", "4h", 0, 0.3034, 0.7386], ["O", "8i", 0.095, 0.3392, 0.1452], ["O", "8i", 0.0959, 0.3346, 0.5743], ["O", "8i", 0.2042, 0.2212, 0.8483], ["O", "8i", 0.2332, 0.3085, 0.4356]], "relaxed_in": "r²SCAN", "starting_structure": "a measured one from the Crystallography Open Database"}, "values": {"host_band_gap_eV": 7.17, "stable_charges": [1, -1], "transition_levels": [{"charges": "+1/-1", "above_valence_band_eV": 5.88, "below_conduction_band_eV": 1.29}]}, "ground_state": {"method": "r²SCAN", "program": "our DFT code", "energy_above_hull_meV_per_atom": 5, "magnetic_order_without_4f_moments": "none"}, "notes_on_the_results": {"notes": ["Charges from +1 to −1 were calculated, in a supercell of 160 atoms whose images lie 9.1 Å apart. There, at one mean-value k-point, away from Γ, VASP relaxed eleven defect structures with PBEsol, and then, with r²SCAN, the best at each charge that the defect held. A relaxation stops, often at its first step in the second functional, once it is predicted to gain under 4 meV more in the first or 8 meV in the second, and that gain is counted. One that runs out of steps may have up to 50 meV left. The size correction (after Kumagai and Oba) uses a static permittivity of 9.5 to 9.9 by axis. Of three sites it is on the one that is lowest at a charge of +1, by 0.29 and 1.25 eV in PBEsol. Its other charges were started only there, and on another site its levels may differ. Of the eight sites that O has, only three were calculated.", "VASP then ran HSE06 on three of the defect's structures and on the perfect cell, with the atoms held. Those are the states that were stable in r²SCAN or might become so, and the hybrid hasn't tested any other charge. The valence-band top is the perfect cell's highest level, moved by r²SCAN's step from its k-point to the true top, and the gap of 7.2 eV is HSE06's by our DFT code. The 4f electrons of Tm are held in the core, so any band edge, level or trapping that they would bring is left out.", "As the Fermi level rises through the gap, the defect's charge goes from +1 to −1. (+1/−1) lies 5.88 eV above the valence-band top and 1.29 eV below the conduction-band bottom. It takes more than one electron at once (negative U), and there the charge 0 lies 0.45 eV higher.", "Counting from the valence-band top, the study from r²SCAN's energies, in the same gap, has (+1/−1) at 5.85 eV.", "At a charge of +1, it has 1 B at 1.60 Å and 2 Tm at 2.31 Å, where O had 1 B at 1.41 Å and 2 Tm at 2.19 Å. At a charge of −1, it has 2 Tm at 2.09 Å, where O had 1 B at 1.41 Å and 2 Tm at 2.19 Å, and lies 0.3 Å off the site, and one B atom has moved 1.1 Å away from the defect's site.", "HSE06 often makes so wide a gap too narrow, by a few tenths of an eV or, in the widest, by over 2 eV, so levels may lie further from one edge or both than is given, and one just inside the true gap may be missed."]}, "run_times": {"this_property": ["Our DFT code, r²SCAN single point (80 atoms, 12 k-points): 53 s on 16 vCPUs (Intel Xeon).", "Our DFT code, HSE06 single point with band energies (80 atoms, 8 k-points, bands at 2 k-points): 10 min on 32 vCPUs (Intel Xeon).", "Our DFT code, r²SCAN single point with band energies (80 atoms, 32 k-points, bands at 4 k-points): 40 s on 16 vCPUs (Intel Xeon).", "Our DFT code, r²SCAN DFPT Γ-point phonons, permittivity and Born charges with their ground state (80 atoms, 12 k-points): 76 min on 16 vCPUs (Intel Xeon).", "pydefect, finite-size charge corrections, 12 runs: 2 to 5 s each on 4 vCPUs (AMD EPYC), summing to 39 s.", "Its runs, timed or not, include those on the perfect crystal, and the semilocal search for the defect's structures."]}}